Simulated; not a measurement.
{"formula": "C6H10N2Na2O10S2Zn", "space_group": "P2_1/c", "property": "electric field gradients and quadrupole couplings", "method": {"name": "r²SCAN+rVV10", "program": "dft", "known_error": "In our tests on 74 crystals, 83 quadrupole couplings of various elements lay typically 10% from the measured ones, and within 25% four times in five, though small ones can be far off."}, "notes": ["The gradients are for atoms at rest. Vzz is the tensor's principal value of largest size. A coupling is the size of eQVzz/h, for the isotope's tabulated quadrupole moment Q (Stone, IAEA, INDC(NDS)-0833, 2021). A site's number counts its element's sites in the structure's order.", "Our tests had no ²H, and no ¹⁴N in a molecule. Where water or a CH₃, NH₃ or NH₄ group turns, a measured coupling is an average, and can be far smaller.", "The remaining notes are on the crystal's structure and ground state.", "The gap in r²SCAN+rVV10 is typically 20 to 30% too narrow, by our tests."], "caution": "Some of these results are doubtful; see the notes after them.", "structure": {"cell": {"a": 13.081, "b": 6.123, "c": 8.432, "beta": 98.59}, "sites": [["Na", "4e", 0.466, 0.1207, 0.3062], ["Zn", "2a", 0, 0, 0], ["C", "4e", 0.0643, 0.6054, 0.2037], ["C", "4e", 0.1638, 0.5098, 0.2996], ["C", "4e", 0.2377, 0.6999, 0.3465], ["O", "4e", 0.0183, 0.0951, 0.2368], ["O", "4e", 0.0745, 0.6919, 0.0725], ["O", "4e", 0.3583, 0.5078, 0.5795], ["O", "4e", 0.3962, 0.0385, 0.8059], ["O", "4e", 0.4299, 0.6911, 0.9421], ["N", "4e", 0.1416, 0.1127, 0.9402], ["H", "4e", 0.1212, 0.2319, 0.4048], ["H", "4e", 0.2051, 0.1161, 0.0258], ["H", "4e", 0.198, 0.0955, 0.7165], ["H", "4e", 0.2098, 0.6983, 0.9376], ["H", "4e", 0.2456, 0.7027, 0.7408], ["S", "4e", 0.3645, 0.6123, 0.425]], "relaxed_in": "r²SCAN+rVV10", "starting_structure": "a measured one from the Crystallography Open Database"}, "values": {"sites": {"Na": {"Vzz_1e21_V_per_m2": 0.94, "asymmetry": 0.4, "Vzz_axis": "at 89° to its shortest bond (to O)", "isotope": "23Na", "quadrupole_coupling_size_MHz": 2.37, "highest_NQR_line_MHz": 1.22}, "Zn": {"Vzz_1e21_V_per_m2": -5.5, "asymmetry": 0.93, "isotope": "67Zn", "quadrupole_coupling_size_MHz": 16.2, "highest_NQR_line_MHz": 4.34}, "C1": {"Vzz_1e21_V_per_m2": 3.8, "asymmetry": 0.28}, "C2": {"Vzz_1e21_V_per_m2": 2.07, "asymmetry": 0.51}, "C3": {"Vzz_1e21_V_per_m2": 1.93, "asymmetry": 0.75}, "O1": {"Vzz_1e21_V_per_m2": -10.5, "asymmetry": 0.82, "isotope": "17O", "quadrupole_coupling_size_MHz": 6.51, "highest_NQR_line_MHz": 1.77}, "O2": {"Vzz_1e21_V_per_m2": -12.4, "asymmetry": 0.59, "isotope": "17O", "quadrupole_coupling_size_MHz": 7.66, "highest_NQR_line_MHz": 2.17}, "O3": {"Vzz_1e21_V_per_m2": 12.5, "asymmetry": 0.1, "isotope": "17O", "quadrupole_coupling_size_MHz": 7.75, "highest_NQR_line_MHz": 2.32}, "O4": {"Vzz_1e21_V_per_m2": 12.5, "asymmetry": 0.06, "isotope": "17O", "quadrupole_coupling_size_MHz": 7.73, "highest_NQR_line_MHz": 2.32}, "O5": {"Vzz_1e21_V_per_m2": 12.6, "asymmetry": 0.11, "isotope": "17O", "quadrupole_coupling_size_MHz": 7.78, "highest_NQR_line_MHz": 2.33}, "N": {"Vzz_1e21_V_per_m2": -7.0, "asymmetry": 0.48, "isotope": "14N", "quadrupole_coupling_size_MHz": 3.46, "highest_NQR_line_MHz": 3.01}, "H1": {"Vzz_1e21_V_per_m2": 3.22, "asymmetry": 0.09, "isotope": "2H", "quadrupole_coupling_size_MHz": 0.222, "highest_NQR_line_MHz": 0.172}, "H2": {"Vzz_1e21_V_per_m2": 3.44, "asymmetry": 0.13, "isotope": "2H", "quadrupole_coupling_size_MHz": 0.238, "highest_NQR_line_MHz": 0.186}, "H3": {"Vzz_1e21_V_per_m2": 2.67, "asymmetry": 0.05, "isotope": "2H", "quadrupole_coupling_size_MHz": 0.185, "highest_NQR_line_MHz": 0.141}, "H4": {"Vzz_1e21_V_per_m2": 2.6, "asymmetry": 0.03, "isotope": "2H", "quadrupole_coupling_size_MHz": 0.18, "highest_NQR_line_MHz": 0.136}, "H5": {"Vzz_1e21_V_per_m2": 2.7, "asymmetry": 0.02, "isotope": "2H", "quadrupole_coupling_size_MHz": 0.186, "highest_NQR_line_MHz": 0.141}, "S": {"Vzz_1e21_V_per_m2": -2.79, "asymmetry": 0.11, "isotope": "33S", "quadrupole_coupling_size_MHz": 4.68, "highest_NQR_line_MHz": 2.34}}}, "ground_state": {"method": "r²SCAN+rVV10", "program": "dft", "energy_above_hull_meV_per_atom": 138, "magnetic_order": "none"}, "notes_on_the_results": {"notes": ["Where the asymmetry is near 1, Vzz's sign and axis say little."]}, "run_times": {"this_property": ["r²SCAN+rVV10 single point with electric field gradients (66 atoms, 60 k-points): 29 s on 16 vCPUs (AMD EPYC)."]}}